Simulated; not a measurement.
{"formula": "MgIn4Sn", "space_group": "P-6m2", "property": "Bader charges", "method": {"name": "r²SCAN, with Bader's analysis of the density", "program": "our DFT code", "known_error": "In our tests on over 100 crystals, our DFT code's and VASP's mean charges of an element differed by 0.01 e in the median, and by about 0.3 e at most, in perchlorates, where our DFT code's match a calculation with all the electrons."}, "notes": ["Sites are numbered by element in the order of the structure's list, and are given only where an element's atoms differ by 0.05 e or more.", "A Bader charge is not an oxidation state: in a salt it's usually smaller, and in an alloy it also counts how the atoms share the space.", "Our own script averages the atoms' charges, and gives any maximum of the density on a bond between two like atoms of a non-metal or metalloid to those atoms.", "Electrons between the atoms, as in an electride, count as an atom's unless the density has a maximum there.", "The values leave out spin–orbit coupling.", "The remaining notes are on the crystal's structure and ground state.", "r²SCAN puts grey tin, the reference for Sn, about 0.1 eV per atom too far below white tin, the metal (against the real difference in Mehl et al., arXiv:2010.07168). So a metal's formation energy can be about 0.1 eV too high for each Sn atom, as our fit to measured intermetallics also finds, with a wide scatter. That changes its energy above the hull only where elemental Sn is a competing phase."], "caution": "The crystal's structure or ground state is in some doubt; see the notes after the results.", "structure": {"cell": {"a": 3.349, "c": 15.763}, "sites": [["Mg", "1a", 0, 0, 0], ["In", "2g", 0, 0, 0.3257], ["In", "2h", "1/3", "2/3", 0.1562], ["Sn", "1d", "1/3", "2/3", 0.5]], "relaxed_in": "r²SCAN", "starting_structure": "a calculated one, made by putting other elements into a structure from the Materials Project or the Crystallography Open Database and relaxing it with the learned potential PET-OMat"}, "values": {"mean_charges_e": {"Mg": 1.23, "In": -0.29, "Sn": -0.06}, "charges_of_unlike_sites_e": {"In1": 0.04, "In2": -0.63}, "mean_basin_volumes_Å3": {"Mg": 10.7, "In": 28.7, "Sn": 27.6}}, "ground_state": {"method": "r²SCAN", "program": "our DFT code", "energy_above_hull_meV_per_atom": 108, "magnetic_order": "none"}, "notes_on_the_results": {"notes": ["The remaining notes are on the crystal's structure and ground state.", "Another structure of this formula, one from Alexandria in space group C2/c, lies 37 meV per atom below the crystal."]}, "run_times": {"this_property": ["Our DFT code, r²SCAN single point with Bader charges (6 atoms, 675 k-points): 12 s on 4 vCPUs (AMD EPYC)."]}}